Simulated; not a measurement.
{"formula": "Sc3HfZn8", "space_group": "P3m1", "property": "relaxed structure and formation energy", "method": {"name": "r²SCAN", "program": "dft", "known_error": "On alloys and other crystals with few anions or none in our tests, it missed measured formation enthalpies by 0.05 eV per atom and volumes by 1.5% on average. Its competing phases and elements may have used any of our builds. Put on one zero, their energies agreed within 0.13 meV per atom in nine of ten, but about one magnetic run in fifty ended in another state."}, "notes": ["A learned potential took the relaxation's first steps, and DFT finished it. No distortion of lower symmetry was looked for, except any that an order of spins or orbitals brings, so the crystal may be unstable against one.", "The values with spin–orbit coupling rest on a further run, with no atom moved and the spins started along c. All the others leave it out.", "The hull is built from a list of measured and predicted phases of these elements, in the same method. Most of those were relaxed by a learned potential and then loosely by DFT, which in a few left the potential's cell as it was.", "In our tests the cohesive energies of 22 transition metals missed by 0.4 eV per atom on average, and a compound carries its elements' errors in proportion.", "The states at the Fermi level are averaged over about 0.1 eV.", "A label such as Sc1 counts that element's sites, in the structure's order.", "The formation energy is relative to hcp Sc (ferromagnetic in r²SCAN, unlike the real metal; the moments lower that metal by about 40 meV per Sc atom), hcp Hf and hcp Zn.", "Our list of phases has no other structure of this formula, so none was compared.", "r²SCAN can give a metal moments that are too large, or that the real one lacks, and can choose the wrong order."], "structure": {"cell": {"a": 5.209, "c": 8.387}, "sites": [["Sc", "1a", 0, 0, 0], ["Sc", "1a", 0, 0, 0.3772], ["Sc", "1b", "1/3", "2/3", 0.5067], ["Hf", "1b", "1/3", "2/3", 0.8757], ["Zn", "1c", "2/3", "1/3", 0.438], ["Zn", "1c", "2/3", "1/3", 0.9381], ["Zn", "3d", 0.4954, 0.5046, 0.1876], ["Zn", "3d", 0.8373, 0.1627, 0.6908]], "relaxed_in": "r²SCAN", "before_relaxation": {"source": "a calculated one from the Alexandria database", "space_group": "P3m1", "cell": {"a": 5.265, "c": 8.426}, "sites": [["Sc", "1a", 0, 0, 0], ["Sc", "1a", 0, 0, 0.3778], ["Sc", "1b", "1/3", "2/3", 0.5047], ["Hf", "1b", "1/3", "2/3", 0.8774], ["Zn", "1c", "2/3", "1/3", 0.438], ["Zn", "1c", "2/3", "1/3", 0.9391], ["Zn", "3d", 0.4951, 0.5049, 0.1882], ["Zn", "3d", 0.8375, 0.1625, 0.6912]]}}, "values": {"formation_energy_eV_per_atom": -0.348, "energy_above_hull_meV_per_atom": 29, "cohesive_energy_eV_per_atom": 2.87, "band_gap_eV": 0.0, "states_at_fermi_level_per_eV_per_atom": 0.59, "unenhanced_sommerfeld_coefficient_mJ_per_K2_per_mol_of_atoms": 1.4, "density_g_per_cm3": 7.05, "volume_Å3_per_atom": 16.42, "magnetic_order": "ferromagnetic", "kind_of_order_is_decided_in_this_method": true, "net_moment_μB_per_formula_unit": 2.1, "formation_energy_with_spin_orbit_eV_per_atom": -0.348, "band_gap_with_spin_orbit_eV": 0.0, "states_at_fermi_level_with_spin_orbit_per_eV_per_atom": 0.6, "dimensions_of_bonding": 3, "is_polar": true, "nearest_neighbours_Å": {"Zn–Zn": 2.53, "Sc–Zn": 2.98, "Hf–Zn": 3.0}, "neighbours": {"Sc1": "12 Zn (3 at 2.98, 6 at 3.04 and 3 at 3.05 Å), 1 Sc at 3.16 Å and 3 Hf at 3.18 Å", "Sc2": "12 Zn (3 at 3.01 and 9 at 3.05 Å) and 4 Sc (1 at 3.16 and 3 at 3.20 Å)", "Sc3": "12 Zn (6 at 3.03, 3 at 3.05 and 3 at 3.06 Å), 1 Hf at 3.09 Å and 3 Sc at 3.20 Å", "Hf": "12 Zn (3 at 3.00, 6 at 3.03 and 3 at 3.05 Å) and 4 Sc (1 at 3.09 and 3 at 3.18 Å)", "Zn1": "6 Zn (3 at 2.61 and 3 at 2.62 Å) and 6 Sc (3 at 3.05 and 3 at 3.06 Å) [icosahedron]", "Zn2": "6 Zn (3 at 2.58 and 3 at 2.60 Å), 3 Sc at 3.05 Å and 3 Hf at 3.05 Å [icosahedron]", "Zn3": "6 Zn at 2.53 to 2.68 Å, 1 Hf at 3.00 Å and 5 Sc (2 at 3.04 and 3 at 3.05 Å) [icosahedron]", "Zn4": "6 Zn at 2.54 to 2.67 Å, 4 Sc (1 at 2.98, 1 at 3.01 and 2 at 3.03 Å) and 2 Hf at 3.03 Å [icosahedron]"}, "lowest_mixture_of_other_formulas": [{"formula": "ScZn2", "space_group": "P6/mmm", "share_of_atoms": 0.75, "formation_energy_eV_per_atom": -0.407, "structure_is_by_analogy": true}, {"formula": "HfZn2", "space_group": "Fd-3m", "share_of_atoms": 0.25, "formation_energy_eV_per_atom": -0.288, "structure_is_from": "the Materials Project"}], "energy_above_that_mixture_meV_per_atom": 29}, "run_times": {"relaxation_and_ground_state": ["The learned potential PET-MAD, first guess at the structure, which DFT may not use (12 atoms): 12 s on 4 vCPUs (AMD EPYC).", "r²SCAN single point, 6 runs (12 atoms): from 17 s (75 k-points, spin-polarised) to 2.2 min (288 k-points, spin-polarised, light settings) on 4 vCPUs (AMD EPYC), summing to 4.8 min.", "r²SCAN single point, 15 runs (spin-polarised): from 22 s (12 atoms, 450 k-points) to 92 s (24 atoms, 144 k-points, light settings) on 16 vCPUs (AMD EPYC), summing to 15 min.", "r²SCAN relaxation (12 atoms, 243 k-points, spin-polarised, 5 steps): 21 s on 16 vCPUs (AMD EPYC).", "r²SCAN single point with band energies (12 atoms, 450 k-points, bands at 173 k-points, spin-polarised): 47 s on 16 vCPUs (AMD EPYC).", "r²SCAN single point with density of states (12 atoms, 144 k-points, 1,152-point k-mesh for the density of states, spin-polarised): 29 s on 16 vCPUs (AMD EPYC).", "r²SCAN+SOC single point with density of states (12 atoms, 144 k-points, 1,152-point k-mesh for the density of states): 91 s on 16 vCPUs (AMD EPYC).", "Together these used 5.1 vCPU-hours."]}}